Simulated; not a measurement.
{"formula": "Ba4Ag", "space_group": "Pm-3m", "property": "orbital make-up of the electronic states", "method": {"name": "r²SCAN, with Löwdin's projections of the states", "program": "our DFT code", "known_error": "In our tests on 61 crystals, our DFT code and VASP agreed within 0.05 eV on a centre and 1 point on a share nine times in ten, but another choice of orbitals often changes a share by 10 to 60% of itself, and typically moves a centre by 0.1 eV, or by 0.3 for an early metal's d and 0.7 for a metal's p."}, "notes": ["Our DFT code projects the states on free atoms' orbitals, made orthogonal by Löwdin's method, and our own script averages over energy, so counts and shares are approximate.", "A shell's centre is the mean energy of the middle 80% of its filled states, over all its element's atoms, and its marks are the means around their 10% and 90% points. Its count includes its share of the bonds, so a formally empty shell has one too.", "Energies are from the Fermi level, and states are counted down to −12 eV, or −17 for Ba 5p. A shell may have gaps between its marks, so its centre is a mean and needn't be a level. Weight in a distant band can pull a mark far out, and the centre too.", "Densities of states are of both spins, and are converged to about 5%, except beside narrow peaks and in dips. Those at the Fermi level are averaged over about 0.1 eV, so beside a steep edge they take in its tail.", "The rest of the states lies in shells that aren't named, such as most elements' outer s, or in no orbital, as between the atoms. Most metals' empty p shells aren't projected on, so their neighbours' counts and shares take in part of that weight.", "The empty d shell of Ba is projected on for the shares, and not for the counts.", "The d shell of Ba is wide enough to take in part of the neighbours' states, so its weight at the Fermi level can be too high.", "These states are calculated without spin–orbit coupling, which would split Ba 5p.", "The remaining notes are on the crystal's structure and ground state.", "Another structure of this formula, one from Alexandria in space group I4/m, lies 23 meV per atom below the crystal."], "structure": {"cell": {"a": 6.663}, "sites": [["Ba", "1a", 0, 0, 0], ["Ba", "3c", 0, 0.5, 0.5], ["Ag", "1b", 0.5, 0.5, 0.5]], "relaxed_in": "r²SCAN", "starting_structure": "a calculated one from the Alexandria database"}, "values": {"filled_shells": {"Ba 5p": {"electrons_per_atom": 6.0, "centre_eV": -14.83, "lower_mark_eV": -15.2, "upper_mark_eV": -14.6}, "Ag 4d": {"electrons_per_atom": 9.9, "centre_eV": -5.25, "lower_mark_eV": -5.3, "upper_mark_eV": -5.2}}, "states_at_the_fermi_level_per_eV_per_atom": 0.71, "mean_states_per_eV_per_atom_in_ranges_from_the_fermi_level": {"−1.5 to 0 eV": 0.82, "−0.3 to 0 eV": 0.9, "0 to 0.3 eV": 1.52, "0 to 1.5 eV": 1.83}, "shares_at_the_fermi_level_percent": {"Ba 5d": 80, "the rest": 19}, "states_at_the_fermi_level_per_eV_per_atom_of_its_element": {"Ba 5d": 0.71, "Ag 4d": 0.016}}, "ground_state": {"method": "r²SCAN", "program": "our DFT code", "energy_above_hull_meV_per_atom": 37, "magnetic_order": "none"}, "notes_on_the_results": {"notes": ["Within 1.5 eV of the Fermi level the density of states, per eV and atom and averaged over about 0.1 eV, is highest (3.41) at +0.90 eV. It stays above half of that from +0.58 to +1.13 eV. Within 1.5 eV of the Fermi level it is lowest (0.38) at −1.05 eV."]}, "run_times": {"this_property": ["Our DFT code, r²SCAN single point with density of states, 2 runs (5 atoms, 6×6×6 k-mesh, 10×10×10 k-mesh for the density of states): 15 to 24 s each on 4 vCPUs (AMD EPYC).", "Of these, the runs added for the analysis of the shells (methods run: r²SCAN) used 96 vCPU-seconds.", "Of these, the runs added for the analysis of the Fermi level (methods run: r²SCAN) used 60 vCPU-seconds.", "A calculation may also rest on runs that weren't added for it."]}}